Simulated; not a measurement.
{"series": "Gases splitting across Al–O in amorphous MgAl₂O₄", "what_changes": "the gas", "about": "These values are gathered from the members' own records, and the series may have further members that aren't given here. A pair of members is compared in the methods that have both. The methods disagree on it if two put it in opposite orders, each by more than any stated margin, and it's otherwise too close to tell if one is within that margin. Signs are counted likewise. A percentage is null where the mean size is within the margin. Agreement between methods doesn't show that they're right.", "quantities": [{"quantity": "the lowest top over the free gas, in eV", "methods_and_checks": ["Plane-wave PAW DFT in VASP 6.6.1, at Γ, in periodic amorphous cells with no surface, which a learned potential quenched or annealed and DFT relaxed. The learned potential PET-MAD searched the bonds, and r²SCAN+rVV10 repeated a few. The other methods are single points at its structures. A molecule H–Y splits across a bond M–X, to give M–Y and X–H. It reacts, with no second one to help it, and energies have no zero-point term. A top is a path's highest saddle, and its barrier counts from the lowest minimum found before it, inside the film. A lowest value is among the few bonds that DFT repeated, and a typical one is a mean over about three near the potential's median. Energies over the free gas include the strain of making room in a cell of fixed volume, which a surface would spare, and which can outweigh the bonds' own energies in a dense film or for a large molecule. At a metal, Y usually ends among several cations, of which M is only one and needn't be the nearest, so a film's different bonds can give much the same products. In a silicate X may have no second Si, so that the reaction there cuts no bridge between two Si. These reactions missed our thin check against measurements: the lowest energies of reaction were about 1.1 eV (530%) too low, the measured ones lay between our lowest and typical ones, and one of three orders was wrong. In small molecules all four functionals put such tops about 0.2 eV (15%) under CCSD(T)'s, so their agreement doesn't bound the error. A typical value is also unsure by about 0.2 eV (11 to 27%), from the choice of bonds. In films with a metal, a harder search moved values by up to 0.4 eV (about half their size), and a large molecule's typical ones by far more."], "members": [{"member": "H₂O", "note": "Of the 6 bonds studied, the molecule falls apart with no barrier once it's put there at 1 and falls apart from a start with the bond already open at 1. The lowest start from which it falls apart lies about 0.1 eV over the free gas, in r²SCAN+rVV10.", "r²SCAN+rVV10": -0.17, "r²SCAN": 0.08, "rev-vdW-DF2": 0.0, "PBE0-D3(BJ)": -0.08}, {"member": "HF", "note": "Of the 6 bonds studied, the molecule falls apart with no barrier once it's put there at 4. The lowest start with no barrier lies about 0.1 eV over the free gas, in r²SCAN+rVV10. By the potential, the molecule splits at another bond first at 5 of 24 random bonds, so it may have easier ways to react. M and X stay bonded. The path's own end is only 0.18 eV under its top, so the way on to the products' lowest form may pass higher.", "r²SCAN+rVV10": -0.5, "r²SCAN": -0.32, "rev-vdW-DF2": -0.35, "PBE0-D3(BJ)": -0.37}], "agreement": {"margin": 0.1, "all methods": {"on_each_member's_sign": {"agree": 1, "disagree": 0, "too_close_to_tell": 1}, "on_each_pair's_order": {"agree": 1, "disagree": 0}}, "r²SCAN against r²SCAN+rVV10": {"on_each_member's_sign": {"agree": 1, "disagree": 0, "too_close_to_tell": 1}, "on_each_pair's_order": {"agree": 1, "disagree": 0}, "mean_difference": 0.215, "mean_absolute_difference_as_percent_of_the_mean_size": 64.2, "mean_absolute_difference_in_changes_between_members_as_percent_of_their_mean_size": 21.2}, "rev-vdW-DF2 against r²SCAN+rVV10": {"on_each_member's_sign": {"agree": 1, "disagree": 0, "too_close_to_tell": 1}, "on_each_pair's_order": {"agree": 1, "disagree": 0}, "mean_difference": 0.16, "mean_absolute_difference_as_percent_of_the_mean_size": 47.8, "mean_absolute_difference_in_changes_between_members_as_percent_of_their_mean_size": 6.1}, "PBE0-D3(BJ) against r²SCAN+rVV10": {"on_each_member's_sign": {"agree": 1, "disagree": 0, "too_close_to_tell": 1}, "on_each_pair's_order": {"agree": 1, "disagree": 0}, "mean_difference": 0.11, "mean_absolute_difference_as_percent_of_the_mean_size": 32.8, "mean_absolute_difference_in_changes_between_members_as_percent_of_their_mean_size": 12.1}}}, {"quantity": "the barrier at the bond with the lowest top, in eV", "methods_and_checks": ["Plane-wave PAW DFT in VASP 6.6.1, at Γ, in periodic amorphous cells with no surface, which a learned potential quenched or annealed and DFT relaxed. The learned potential PET-MAD searched the bonds, and r²SCAN+rVV10 repeated a few. The other methods are single points at its structures. A molecule H–Y splits across a bond M–X, to give M–Y and X–H. It reacts, with no second one to help it, and energies have no zero-point term. A top is a path's highest saddle, and its barrier counts from the lowest minimum found before it, inside the film. A lowest value is among the few bonds that DFT repeated, and a typical one is a mean over about three near the potential's median. Energies over the free gas include the strain of making room in a cell of fixed volume, which a surface would spare, and which can outweigh the bonds' own energies in a dense film or for a large molecule. At a metal, Y usually ends among several cations, of which M is only one and needn't be the nearest, so a film's different bonds can give much the same products. In a silicate X may have no second Si, so that the reaction there cuts no bridge between two Si. These reactions missed our thin check against measurements: the lowest energies of reaction were about 1.1 eV (530%) too low, the measured ones lay between our lowest and typical ones, and one of three orders was wrong. In small molecules all four functionals put such tops about 0.2 eV (15%) under CCSD(T)'s, so their agreement doesn't bound the error. A typical value is also unsure by about 0.2 eV (11 to 27%), from the choice of bonds. In films with a metal, a harder search moved values by up to 0.4 eV (about half their size), and a large molecule's typical ones by far more."], "members": [{"member": "H₂O", "note": "Of the 6 bonds studied, the molecule falls apart with no barrier once it's put there at 1 and falls apart from a start with the bond already open at 1.", "r²SCAN+rVV10": 0.52, "r²SCAN": 0.52, "rev-vdW-DF2": 0.61, "PBE0-D3(BJ)": 0.53}, {"member": "HF", "note": "Of the 6 bonds studied, the molecule falls apart with no barrier once it's put there at 4. By the potential, the molecule splits at another bond first at 5 of 24 random bonds, so it may have easier ways to react. M and X stay bonded. The path's own end is only 0.18 eV under its top, so the way on to the products' lowest form may pass higher.", "r²SCAN+rVV10": 0.12, "r²SCAN": 0.11, "rev-vdW-DF2": 0.13, "PBE0-D3(BJ)": 0.11}], "agreement": {"margin": 0.1, "all methods": {"on_each_member's_sign": {"agree": 2, "disagree": 0}, "on_each_pair's_order": {"agree": 1, "disagree": 0}}, "r²SCAN against r²SCAN+rVV10": {"on_each_member's_sign": {"agree": 2, "disagree": 0}, "on_each_pair's_order": {"agree": 1, "disagree": 0}, "mean_difference": -0.005, "mean_absolute_difference_as_percent_of_the_mean_size": 1.6, "mean_absolute_difference_in_changes_between_members_as_percent_of_their_mean_size": 2.5}, "rev-vdW-DF2 against r²SCAN+rVV10": {"on_each_member's_sign": {"agree": 2, "disagree": 0}, "on_each_pair's_order": {"agree": 1, "disagree": 0}, "mean_difference": 0.05, "mean_absolute_difference_as_percent_of_the_mean_size": 15.6, "mean_absolute_difference_in_changes_between_members_as_percent_of_their_mean_size": 20.0}, "PBE0-D3(BJ) against r²SCAN+rVV10": {"on_each_member's_sign": {"agree": 2, "disagree": 0}, "on_each_pair's_order": {"agree": 1, "disagree": 0}, "mean_difference": 0.0, "mean_absolute_difference_as_percent_of_the_mean_size": 3.1, "mean_absolute_difference_in_changes_between_members_as_percent_of_their_mean_size": 5.0}}}, {"quantity": "the lowest energy of reaction, in eV", "methods_and_checks": ["Plane-wave PAW DFT in VASP 6.6.1, at Γ, in periodic amorphous cells with no surface, which a learned potential quenched or annealed and DFT relaxed. The learned potential PET-MAD searched the bonds, and r²SCAN+rVV10 repeated a few. The other methods are single points at its structures. A molecule H–Y splits across a bond M–X, to give M–Y and X–H. It reacts, with no second one to help it, and energies have no zero-point term. A top is a path's highest saddle, and its barrier counts from the lowest minimum found before it, inside the film. A lowest value is among the few bonds that DFT repeated, and a typical one is a mean over about three near the potential's median. Energies over the free gas include the strain of making room in a cell of fixed volume, which a surface would spare, and which can outweigh the bonds' own energies in a dense film or for a large molecule. At a metal, Y usually ends among several cations, of which M is only one and needn't be the nearest, so a film's different bonds can give much the same products. In a silicate X may have no second Si, so that the reaction there cuts no bridge between two Si. These reactions missed our thin check against measurements: the lowest energies of reaction were about 1.1 eV (530%) too low, the measured ones lay between our lowest and typical ones, and one of three orders was wrong. In small molecules all four functionals put such tops about 0.2 eV (15%) under CCSD(T)'s, so their agreement doesn't bound the error. A typical value is also unsure by about 0.2 eV (11 to 27%), from the choice of bonds. In films with a metal, a harder search moved values by up to 0.4 eV (about half their size), and a large molecule's typical ones by far more."], "members": [{"member": "H₂O", "note": "M and X stay bonded. With the gas taken from the path's start, the film relaxes to a form 0.42 eV over its first, so energies over the bare film may be too high by as much.", "r²SCAN+rVV10": -1.25, "r²SCAN": -1.02, "rev-vdW-DF2": -0.92, "PBE0-D3(BJ)": -1.25}, {"member": "HF", "note": "M and X stay bonded. With the gas taken from the path's start, the film relaxes to a form 0.42 eV over its first, so energies over the bare film may be too high by as much.", "r²SCAN+rVV10": -2.19, "r²SCAN": -2.01, "rev-vdW-DF2": -1.87, "PBE0-D3(BJ)": -2.06}], "agreement": {"margin": 0.1, "all methods": {"on_each_member's_sign": {"agree": 2, "disagree": 0}, "on_each_pair's_order": {"agree": 1, "disagree": 0}}, "r²SCAN against r²SCAN+rVV10": {"on_each_member's_sign": {"agree": 2, "disagree": 0}, "on_each_pair's_order": {"agree": 1, "disagree": 0}, "mean_difference": 0.205, "mean_absolute_difference_as_percent_of_the_mean_size": 11.9, "mean_absolute_difference_in_changes_between_members_as_percent_of_their_mean_size": 5.3}, "rev-vdW-DF2 against r²SCAN+rVV10": {"on_each_member's_sign": {"agree": 2, "disagree": 0}, "on_each_pair's_order": {"agree": 1, "disagree": 0}, "mean_difference": 0.325, "mean_absolute_difference_as_percent_of_the_mean_size": 18.9, "mean_absolute_difference_in_changes_between_members_as_percent_of_their_mean_size": 1.1}, "PBE0-D3(BJ) against r²SCAN+rVV10": {"on_each_member's_sign": {"agree": 2, "disagree": 0}, "on_each_pair's_order": {"agree": 1, "disagree": 0}, "mean_difference": 0.065, "mean_absolute_difference_as_percent_of_the_mean_size": 3.8, "mean_absolute_difference_in_changes_between_members_as_percent_of_their_mean_size": 13.8}}}, {"quantity": "a typical energy of reaction, in eV", "methods_and_checks": ["Plane-wave PAW DFT in VASP 6.6.1, at Γ, in periodic amorphous cells with no surface, which a learned potential quenched or annealed and DFT relaxed. The learned potential PET-MAD searched the bonds, and r²SCAN+rVV10 repeated a few. The other methods are single points at its structures. A molecule H–Y splits across a bond M–X, to give M–Y and X–H. It reacts, with no second one to help it, and energies have no zero-point term. A top is a path's highest saddle, and its barrier counts from the lowest minimum found before it, inside the film. A lowest value is among the few bonds that DFT repeated, and a typical one is a mean over about three near the potential's median. Energies over the free gas include the strain of making room in a cell of fixed volume, which a surface would spare, and which can outweigh the bonds' own energies in a dense film or for a large molecule. At a metal, Y usually ends among several cations, of which M is only one and needn't be the nearest, so a film's different bonds can give much the same products. In a silicate X may have no second Si, so that the reaction there cuts no bridge between two Si. These reactions missed our thin check against measurements: the lowest energies of reaction were about 1.1 eV (530%) too low, the measured ones lay between our lowest and typical ones, and one of three orders was wrong. In small molecules all four functionals put such tops about 0.2 eV (15%) under CCSD(T)'s, so their agreement doesn't bound the error. A typical value is also unsure by about 0.2 eV (11 to 27%), from the choice of bonds. In films with a metal, a harder search moved values by up to 0.4 eV (about half their size), and a large molecule's typical ones by far more."], "members": [{"member": "H₂O", "note": "It's over 3 bonds. The potential found a path of this reaction's own at only 14 of 24 random bonds. M and X stay bonded at 1 of them. A doubt at one of them: With the gas taken from the path's start, the film relaxes to a form 0.97 eV over its first, so energies over the bare film may be too high by as much.", "r²SCAN+rVV10": 0.28, "r²SCAN": 0.53, "rev-vdW-DF2": 0.5, "PBE0-D3(BJ)": 0.3}, {"member": "HF", "note": "It's over 3 bonds. The potential found a path of this reaction's own at only 12 of 24 random bonds. M and X stay bonded at 3 of them. A doubt at one of them: With the gas taken from the path's start, the film relaxes to a form 1.02 eV over its first, so energies over the bare film may be too high by as much.", "r²SCAN+rVV10": -0.48, "r²SCAN": -0.29, "rev-vdW-DF2": -0.23, "PBE0-D3(BJ)": -0.34}], "agreement": {"margin": 0.1, "all methods": {"on_each_member's_sign": {"agree": 2, "disagree": 0}, "on_each_pair's_order": {"agree": 1, "disagree": 0}}, "r²SCAN against r²SCAN+rVV10": {"on_each_member's_sign": {"agree": 2, "disagree": 0}, "on_each_pair's_order": {"agree": 1, "disagree": 0}, "mean_difference": 0.22, "mean_absolute_difference_as_percent_of_the_mean_size": 57.9, "mean_absolute_difference_in_changes_between_members_as_percent_of_their_mean_size": 7.9}, "rev-vdW-DF2 against r²SCAN+rVV10": {"on_each_member's_sign": {"agree": 2, "disagree": 0}, "on_each_pair's_order": {"agree": 1, "disagree": 0}, "mean_difference": 0.235, "mean_absolute_difference_as_percent_of_the_mean_size": 61.8, "mean_absolute_difference_in_changes_between_members_as_percent_of_their_mean_size": 3.9}, "PBE0-D3(BJ) against r²SCAN+rVV10": {"on_each_member's_sign": {"agree": 2, "disagree": 0}, "on_each_pair's_order": {"agree": 1, "disagree": 0}, "mean_difference": 0.08, "mean_absolute_difference_as_percent_of_the_mean_size": 21.1, "mean_absolute_difference_in_changes_between_members_as_percent_of_their_mean_size": 15.8}}}]}